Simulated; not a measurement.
{"formula": "Ag3Sn2GeTe6", "space_group": "C2/m", "property": "Mössbauer parameters", "of": {"nucleus": "119Sn"}, "method": {"name": "r²SCAN+rVV10", "program": "dft", "known_error": "In our tests its isomer shifts missed 27 measured ones by 0.12 mm/s on average, and its splittings were typically a quarter off, and too large for tin(II)."}, "notes": ["The parameters are for atoms at rest. Velocities are for the γ ray of 23.87 keV. The splitting has the sign of eQVzz, for the excited level's tabulated quadrupole moment Q of −132 mb (Stone, IAEA, INDC(NDS)-0833, 2021).", "The isomer shift is against CaSnO₃ or SnO₂, from the density at the nucleus by a straight line that is fitted to the measured shifts of 27 sites. How well it ranks similar crystals hasn't been tested.", "Spin–orbit coupling is left out, which can move the gradients at and beside Sn and Te. In our tests it moved some heavy elements' by next to nothing, and Bi's in Bi₂Se₃ by over half."], "structure": {"cell": {"a": 18.38, "b": 4.206, "c": 8.443, "beta": 103.51}, "sites": [["Ag", "2a", 0, 0, 0], ["Ag", "4i", 0.331, 0, 0.6656], ["Sn", "4i", 0.3358, 0, 0.1701], ["Ge", "2c", 0, 0, 0.5], ["Te", "4i", 0.1647, 0, 0.089], ["Te", "4i", 0.1652, 0, 0.5749], ["Te", "4i", 0.4968, 0, 0.7455]], "relaxed_in": "r²SCAN+rVV10", "starting_structure": "a calculated one from the Alexandria database"}, "values": {"sites": {"Sn": {"isomer_shift_mm_per_s": 2.63, "quadrupole_splitting_mm_per_s": 0.05, "Vzz_1e21_V_per_m2": -0.63, "asymmetry": 0.43, "Vzz_axis": "at 15° to its shortest bond (to Te)"}}}, "ground_state": {"method": "r²SCAN+rVV10", "program": "dft", "energy_above_hull_meV_per_atom": 8, "magnetic_order": "none"}, "notes_on_the_results": {"notes": ["At Sn, a coarser mesh of k-points changes the quadrupole splitting by 0.01 mm/s.", "By Löwdin's projections, Sn's valence shell holds 1.65 s and 2.14 p electrons, of which the p orbital along the axis of Vzz holds 0.72 electrons, and the two across it 0.71 each on average. These counts move charge from anions to cations, so they compare only between sites with like neighbours, and to about 0.03 electron. In our tests an imbalance of under 0.2 electron followed the gradient poorly. In a few test crystals an s electron was worth about +3.6 mm/s of shift, and a p electron −0.4."]}, "run_times": {"this_property": ["r²SCAN+rVV10 single point with electric field gradients, 2 runs (12 atoms): 19 s (288 k-points) and 30 s (600 k-points) on 16 vCPUs (AMD EPYC).", "r²SCAN+rVV10 single point (12 atoms, 288 k-points): 26 s on 16 vCPUs (AMD EPYC).", "Together these used 20 vCPU-minutes."]}}